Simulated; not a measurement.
{"formula": "Cu2MgGeTe4", "space_group": "I-42m", "property": "self-trapping of a carrier as a small polaron", "of": {"carrier": "electron"}, "method": {"name": "r²SCAN+rVV10 supercell at one k-point, searched from several distortions in PBEsol, with the carrier's self-interaction avoided by taking its energy from an orbital of the distorted, neutral cell and its forces from a run with a twentieth of it", "program": "VASP 6.6.1, with our DFT code for the permittivities", "known_error": "In 34 cases in oxides and halides, of which only three were free holes, it agreed with measurement on whether a carrier traps itself."}, "notes": ["A starting distortion around a single atom was calculated for Ge and Cu, and for no other element.", "The values leave out spin–orbit coupling.", "The remaining notes are on the crystal's structure and ground state.", "The ground state's two gaps alone don't show whether spin–orbit coupling has inverted the bands.", "r²SCAN+rVV10 puts Cu's and Ag's filled d levels too high, so such a compound's gap is typically 0.6 to 1.1 eV too narrow, and can close.", "With spin–orbit coupling a gap in r²SCAN+rVV10 is usually too narrow, unless the bands are inverted, so it needn't be nearer the real one than the gap without."], "structure": {"cell": {"a": 6.142, "c": 11.887}, "sites": [["Cu", "4d", 0, 0.5, 0.25], ["Mg", "2a", 0, 0, 0], ["Ge", "2b", 0, 0, 0.5], ["Te", "8i", 0.2379, 0.2379, 0.3636]], "relaxed_in": "r²SCAN+rVV10", "starting_structure": "a calculated one from the Alexandria database"}, "values": {"trapping_energy_eV": 0.0}, "ground_state": {"method": "r²SCAN+rVV10", "program": "our DFT code", "energy_above_hull_meV_per_atom": 31, "magnetic_order": "none"}, "notes_on_the_results": {"notes": ["The supercell has 48 atoms, and its images lie 11.4 Å apart. In that cell, at one mean-value k-point, away from Γ, VASP relaxed two starting distortions with PBEsol, in which none bound the electron, and then the likeliest of them with r²SCAN+rVV10. In r²SCAN+rVV10, at that k-point, the undistorted cell's lowest empty orbital is 63% on Te, 25% on Ge and 11% on Cu, counting only what lies within spheres about the atoms, which would miss much of it if it is s-like.", "No self-trapped electron was found. From the likeliest starting structure it spread too far to count as localised in both functionals, even when the forces that it exerts on the atoms were artificially increased. So the trapping energy is given as 0. A large polaron, wider than the cell, isn't ruled out."]}, "run_times": {"this_property": ["Our DFT code, r²SCAN single point, 2 runs (8 atoms): 12 s (75 k-points) and 17 s (200 k-points) on 4 vCPUs (Intel Xeon 6975P-C).", "Our DFT code, r²SCAN single point with band energies, 2 runs (8 atoms, 5×5×5 k-mesh): 22 s (bands at 7 k-points) and 72 s (bands at 70 k-points) on 4 vCPUs.", "Our DFT code, r²SCAN DFPT permittivity and Born charges with their ground state (8 atoms, 32 k-points): 7.1 min on 4 vCPUs (Intel Xeon 6975P-C).", "Our DFT code, r²SCAN DFPT Γ-point phonons with their ground state (8 atoms, 32 k-points): 16 min on 4 vCPUs (AMD EPYC 9R45)."]}}